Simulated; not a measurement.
{"formula": "(NH4)2Zn(H2P2O7)2·2H2O", "space_group": "P-1", "property": "orbital make-up of the electronic states", "method": {"name": "r²SCAN+rVV10, with Löwdin's projections of the states", "program": "our DFT code", "known_error": "In our tests on 61 crystals, our DFT code and VASP agreed within 0.05 eV on a centre and 1 point on a share nine times in ten, but another choice of orbitals often changes a share by 10 to 60% of itself, and typically moves a centre by 0.1 eV, or by 0.3 for an early metal's d and 0.7 for a metal's p."}, "notes": ["Our DFT code projects the states on free atoms' orbitals, made orthogonal by Löwdin's method, and our own script averages over energy, so counts and shares are approximate.", "A shell's centre is the mean energy of the middle 80% of its filled states, over all its element's atoms, and its marks are the means around their 10% and 90% points. Its count includes its share of the bonds, so a formally empty shell has one too.", "What a shell has below the lowest energy that is counted, as in the 2s bands of N, O and F, is left out, so its count can be short.", "In our tests against measurement (in arXiv:1505.05245 and arXiv:2007.11150), r²SCAN put the d states of Zn and Cd 1.6 to 3.2 eV too high.", "Energies are from the valence-band top, and states are counted down to −12 eV, or −17 for Zn 3d. A shell may have gaps between its marks, so its centre is a mean and needn't be a level. Weight in a distant band can pull a mark far out, and the centre too.", "The shares of the highest filled and the lowest empty state are means over any states that are degenerate with them. Those within 0.3 eV can differ, since a flatter band nearby can outweigh that state.", "The remaining notes are on the crystal's structure and ground state.", "In a crystal of molecules, the gap in r²SCAN+rVV10 was typically 35 to 45% narrower than by G₀W₀ in our tests."], "caution": "Some of these results are doubtful; see the notes after them.", "values": {"filled_shells": {"N 2p": {"electrons_per_atom": 4.2, "centre_eV": -6.66, "lower_mark_eV": -7.2, "upper_mark_eV": -4.3}, "H 1s": {"electrons_per_atom": 0.4, "centre_eV": -6.93, "lower_mark_eV": -8.1, "upper_mark_eV": -5.2}, "Zn 3d": {"electrons_per_atom": 10.0, "centre_eV": -3.06, "lower_mark_eV": -4.7, "upper_mark_eV": -0.9}, "P 3p": {"electrons_per_atom": 1.1, "centre_eV": -5.36, "lower_mark_eV": -9.0, "upper_mark_eV": -2.1}, "O 2p": {"electrons_per_atom": 5.0, "centre_eV": -3.04, "lower_mark_eV": -7.3, "upper_mark_eV": -0.6}}, "shares_within_0.3_eV_of_the_valence_band_top_percent": {"O 2p": 87, "Zn 3d": 11, "the rest": 2}, "shares_within_0.3_eV_of_the_conduction_band_bottom_percent": {"H 1s": 34, "O 2p": 3, "P 3p": 1, "the rest": 62}, "shares_of_the_highest_filled_state_percent": {"O 2p": 77, "Zn 3d": 20, "the rest": 2}, "shares_of_the_lowest_empty_state_percent": {"H 1s": 35, "O 2p": 2, "the rest": 63}}, "structure": {"cell": {"a": 6.951, "b": 7.183, "c": 7.731, "alpha": 79.64, "beta": 68.9, "gamma": 87.53}, "sites": [["N", "2i", 0.4219, 0.7882, 0.1952], ["H", "2i", 0.1051, 0.2084, 0.6621], ["H", "2i", 0.1236, 0.3417, 0.7996], ["H", "2i", 0.2491, 0.4753, 0.0408], ["H", "2i", 0.322, 0.8929, 0.1751], ["H", "2i", 0.3633, 0.6592, 0.1959], ["H", "2i", 0.4392, 0.7857, 0.3225], ["H", "2i", 0.4048, 0.2172, 0.4385], ["H", "2i", 0.4367, 0.1852, 0.9112], ["Zn", "1a", 0, 0, 0], ["P", "2i", 0.1463, 0.2333, 0.2713], ["P", "2i", 0.27, 0.7148, 0.7355], ["O", "2i", 0.046, 0.2348, 0.7907], ["O", "2i", 0.0955, 0.7316, 0.6413], ["O", "2i", 0.1861, 0.1104, 0.1227], ["O", "2i", 0.2092, 0.1554, 0.4358], ["O", "2i", 0.2466, 0.5177, 0.8501], ["O", "2i", 0.255, 0.4309, 0.1744], ["O", "2i", 0.2615, 0.8748, 0.8382], ["O", "2i", 0.4641, 0.7327, 0.5505]], "relaxed_in": "r²SCAN+rVV10", "starting_structure": "a measured one from the Crystallography Open Database"}, "ground_state": {"method": "r²SCAN+rVV10", "program": "our DFT code", "energy_above_hull_meV_per_atom": 1, "magnetic_order": "none"}, "notes_on_the_results": {"notes": ["The rest of the states lies in shells that aren't named, such as most elements' outer s, or in no orbital, as between the atoms. At the conduction-band bottom it is so large that the named shells are a poor description. Most metals' empty p shells aren't projected on, so their neighbours' counts and shares take in part of that weight.", "The remaining notes are on the crystal's structure and ground state.", "Its volume ends 5% smaller than in the measured structure from which it began. The calculation leaves out thermal and zero-point expansion."]}, "run_times": {"this_property": ["Our DFT code, r²SCAN+rVV10 single point with density of states (39 atoms, 4×4×4 k-mesh, 576-point k-mesh for the density of states): 76 s on 16 vCPUs (AMD EPYC)."]}}